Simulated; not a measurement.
{"formula": "Hf2Ru5GaSi2", "space_group": "P4/mbm", "property": "Mössbauer parameters", "of": {"nucleus": "99Ru"}, "method": {"name": "r²SCAN", "program": "dft", "known_error": "In our tests its isomer shifts missed 11 measured ones by 0.06 mm/s on average, of a range of 1.9."}, "notes": ["The parameters are for atoms at rest. Velocities are for the γ ray of 89.4 keV. The coupling is eQVzz, for the excited level's tabulated quadrupole moment Q of +231 mb (Stone, IAEA, INDC(NDS)-0833, 2021). A site's number counts its element's sites in the structure's order.", "The isomer shift is against Ru metal, from the density at the nucleus by a straight line that is fitted to the measured shifts of 11 sites. Four of those are complex ions, which we calculated in salts of our own choice. We haven't compared this nucleus's calculated couplings with measured ones.", "Spin–orbit coupling is left out, which can move the gradients at and beside Hf. In our tests it moved some heavy elements' by next to nothing, and Bi's in Bi₂Se₃ by over half.", "Where the asymmetry is near 1, the signs and Vzz's axis say little."], "values": {"sites": {"Ru1": {"isomer_shift_mm_per_s": -0.22, "quadrupole_coupling_mm_per_s": 0.91, "Vzz_1e21_V_per_m2": 11.8, "asymmetry": 0.42, "Vzz_axis": "along c"}, "Ru2": {"isomer_shift_mm_per_s": -0.41, "quadrupole_coupling_mm_per_s": -0.48, "Vzz_1e21_V_per_m2": -6.26, "asymmetry": 0.9, "Vzz_axis": "at right angles to c"}}, "mean_isomer_shift_mm_per_s": -0.37}, "structure": {"cell": {"a": 9.656, "c": 3.177}, "sites": [["Hf", "4g", 0.1735, 0.6735, 0], ["Ru", "2c", 0, 0.5, 0.5], ["Ru", "8j", 0.0675, 0.2064, 0.5], ["Ga", "2a", 0, 0, 0], ["Si", "4g", 0.3718, 0.8718, 0]], "relaxed_in": "r²SCAN", "starting_structure": "a calculated one from the Alexandria database"}, "ground_state": {"method": "r²SCAN", "program": "dft", "energy_above_hull_meV_per_atom": 0, "magnetic_order": "none"}, "notes_on_the_results": {"notes": ["By Löwdin's projections, Ru1's d orbitals hold 7.52 electrons, and dxy + dx²−y² − (dxz + dyz)/2 − dz² is +0.12, with z along the axis of Vzz; Ru2's d orbitals hold 7.49 electrons, and dxy + dx²−y² − (dxz + dyz)/2 − dz² is −0.13, with z along the axis of Vzz. These counts move charge from anions to cations, so they compare only between sites with like neighbours, and to about 0.03 electron. A positive imbalance makes Vzz more positive, but uneven p orbitals, which aren't counted, often outweigh it."]}, "run_times": {"this_property": ["r²SCAN single point with electric field gradients, 2 runs (20 atoms): 14 s (288 k-points) and 17 s (640 k-points) on 16 vCPUs (AMD EPYC).", "r²SCAN single point (20 atoms, 288 k-points): 19 s on 16 vCPUs (AMD EPYC).", "Together these used 13 vCPU-minutes."]}}